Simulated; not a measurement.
{"formula": "Mg3CrAu12", "space_group": "P4/mmm", "property": "Mössbauer parameters", "of": {"nucleus": "197Au"}, "method": {"name": "r²SCAN", "program": "dft", "known_error": "Those of linear gold(I) were 11 to 38% too small, and those of square-planar gold(III) up to 1.9 mm/s off, most of all where the measured one is near zero. These runs use the DFT code's usual PAW data, as the ground state did."}, "notes": ["The hyperfine field rests on the calculated magnetic order, leaves out its orbital and dipolar parts, which can be as large, and isn't given as a value. It has hardly been tested at this nucleus, and may be several times off.", "Spin–orbit coupling is left out, which can move the gradients at and beside Au. In our tests it moved some heavy elements' by next to nothing, and Bi's in Bi₂Se₃ by over half.", "The gradients are those of the magnetic state, whose order, uneven filling of the orbitals or slight distortion can give a site a gradient or an asymmetry that the structure's symmetry forbids.", "The remaining notes are on the crystal's structure and ground state.", "r²SCAN puts the magnetic metals Cr, Fe and Co too low in energy beside many of their compounds, so one that has been made can seem unstable, most of all where that element is among its competing phases.", "r²SCAN can give a metal moments that are too large, or that the real one lacks, and can choose the wrong order."], "caution": "Some of these results are doubtful; see the notes after them.", "structure": {"cell": {"a": 4.096, "c": 16.447}, "sites": [["Mg", "1a", 0, 0, 0], ["Mg", "2g", 0, 0, 0.2514], ["Cr", "1b", 0, 0, 0.5], ["Au", "1c", 0.5, 0.5, 0], ["Au", "1d", 0.5, 0.5, 0.5], ["Au", "2h", 0.5, 0.5, 0.2505], ["Au", "4i", 0, 0.5, 0.1253], ["Au", "4i", 0, 0.5, 0.3756]], "relaxed_in": "r²SCAN", "starting_structure": "a calculated one from the Alexandria database"}, "values": {"sites": {"Au1": {"isomer_shift_mm_per_s": null, "quadrupole_splitting_mm_per_s": -0.97, "Vzz_1e21_V_per_m2": -9.13, "asymmetry": 0, "Vzz_axis": "along c", "contact_hyperfine_field_T": null}, "Au2": {"isomer_shift_mm_per_s": null, "quadrupole_splitting_mm_per_s": -0.32, "Vzz_1e21_V_per_m2": -3.04, "asymmetry": 0, "Vzz_axis": "along c", "contact_hyperfine_field_T": null}, "Au3": {"isomer_shift_mm_per_s": null, "quadrupole_splitting_mm_per_s": -0.94, "Vzz_1e21_V_per_m2": -8.85, "asymmetry": 0, "Vzz_axis": "along c", "contact_hyperfine_field_T": null}, "Au4": {"isomer_shift_mm_per_s": null, "quadrupole_splitting_mm_per_s": -0.87, "Vzz_1e21_V_per_m2": -8.23, "asymmetry": 0.07, "Vzz_axis": "at right angles to c", "contact_hyperfine_field_T": null}, "Au5": {"isomer_shift_mm_per_s": null, "quadrupole_splitting_mm_per_s": -0.59, "Vzz_1e21_V_per_m2": -5.53, "asymmetry": 0.19, "Vzz_axis": "at right angles to c", "contact_hyperfine_field_T": null}}}, "ground_state": {"method": "r²SCAN", "program": "dft", "energy_above_hull_meV_per_atom": 27, "magnetic_order": "ferromagnetic", "kind_of_order_is_decided_in_this_method": false}, "notes_on_the_results": {"notes": ["The parameters are for atoms at rest. Velocities are for the γ ray of 77.3 keV. The splitting has the sign of eQVzz, for the ground level's tabulated quadrupole moment Q of +547 mb (Stone, IAEA, INDC(NDS)-0833, 2021). A site's number counts its element's sites in the structure's order.", "At Au1 the isomer shift comes out as +1.15 mm/s.", "At Au1 the calculation gives a contact hyperfine field of −3.5 T, counted as positive along the crystal's net spin moment.", "At Au2 the isomer shift comes out as +0.97 mm/s.", "At Au2, a coarser mesh of k-points changes the quadrupole splitting by 0.03 mm/s.", "At Au2 the calculation gives a contact hyperfine field of −82.0 T, counted as positive along the crystal's net spin moment.", "At Au3 the isomer shift comes out as +1.17 mm/s.", "At Au3 the calculation gives a contact hyperfine field of +4.6 T, counted as positive along the crystal's net spin moment.", "At Au4 the isomer shift comes out as +1.17 mm/s.", "At Au4, a coarser mesh of k-points changes the quadrupole splitting by 0.05 mm/s.", "At Au4 the calculation gives a contact hyperfine field of +6.5 T, counted as positive along the crystal's net spin moment.", "At Au5 the isomer shift comes out as +1.10 mm/s.", "At Au5, a coarser mesh of k-points changes the quadrupole splitting by 0.05 mm/s.", "At Au5 the calculation gives a contact hyperfine field of −37.3 T, counted as positive along the crystal's net spin moment.", "By Löwdin's projections in the DFT code, Au1's d orbitals hold 9.79 electrons, and dxy + dx²−y² − (dxz + dyz)/2 − dz² is +0.02, with z along the axis of Vzz; Au3's d orbitals hold 9.79 electrons, and dxy + dx²−y² − (dxz + dyz)/2 − dz² is +0.02, with z along the axis of Vzz; Au4's d orbitals hold 9.79 electrons, and dxy + dx²−y² − (dxz + dyz)/2 − dz² is +0.02, with z along the axis of Vzz. These counts move charge from anions to cations, so they compare only between sites with like neighbours, and to about 0.03 electron. A positive imbalance makes Vzz more positive, but uneven p orbitals, which aren't counted, often outweigh it.", "The isomer shift is against a source in Pt, from the density at the nucleus by a straight line that is fitted to the measured shifts of 12 sites. It misses those by nearly a fifth of their range, so the shift isn't given as a value.", "The remaining notes are on the crystal's structure and ground state.", "The magnetic order is undecided, since the lowest states are too close to rank with confidence."]}, "run_times": {"this_property": ["r²SCAN single point with electric field gradients (16 atoms, 676 k-points, spin-polarised): 46 s on 16 vCPUs (Intel Xeon).", "r²SCAN single point with electric field gradients on a coarser k-mesh as a check (16 atoms, 324 k-points, spin-polarised): 2.3 min on 4 vCPUs (Intel Xeon).", "r²SCAN single point (16 atoms, 784 k-points, spin-polarised): 74 s on 16 vCPUs (AMD EPYC).", "Together these used 41 vCPU-minutes."]}}